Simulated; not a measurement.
{"formula": "V2Si4O11", "space_group": "P-1", "property": "magnetic ordering temperature, exchange couplings and magnons", "method": {"name": "r²SCAN+U (U = 1 eV on V) fit to collinear orders' energies, with a classical Monte Carlo", "program": "The DFT code and UppASD 6.0.2", "known_error": "On oxides and fluorides with a U it was mostly too low, and came within a quarter of the measured ordering temperature for 7 of 9 in our first test but only 1 of 11 in a second, where it gave 0.1 to 2 times the measured one, and it was far too high for a ferromagnetic iodide."}, "notes": ["These values belong to the calculated collinear order, which may well not be the real one, and another order would have others.", "The couplings are from the energies of collinear orders, with the relaxed crystal held. 15 runs were made, in cells of up to 68 atoms. The k-meshes have 12 to 36 points.", "The Curie–Weiss temperature is much rougher than an ordering temperature, and can have the wrong sign where couplings compete.", "A coupling's neighbours are the number of such pairs that an atom of its first site has, on average.", "With the same couplings, quantum spins S would have mean-field and Curie–Weiss temperatures (S + 1)/S times as large as these classical ones.", "With a U the couplings and magnons may still be too strong. Classical spins order too low, which can hide that in the temperature.", "An element's sites are numbered as they come in the structure.", "The remaining notes are on the crystal's structure and ground state.", "In our tests on oxides, the gap in r²SCAN with a U missed measured ones by 0.5 eV on average, and was about as often too wide as too narrow.", "r²SCAN+U can choose the wrong magnetic order, or give one to a crystal that really has none."], "caution": "Some of these results are doubtful; see the notes after them.", "values": {"neel_temperature_K": null, "mean_field_temperature_K": 33, "curie_weiss_temperature_K": 26, "model_keeps_the_order": true, "magnon_bandwidth_meV": 16, "fastest_magnon_speed_km_per_s": 1.3, "mean_spins_with_what_they_induce_μB": {"V1": 2.0, "V2": 2.0}, "chief_couplings": [{"pair": "V1–V2", "distance_Å": 3.27, "neighbours": 1, "spins": "opposed", "J_meV": -0.14}, {"pair": "V1–V2", "distance_Å": 3.44, "neighbours": 1, "spins": "parallel", "J_meV": 5.07}, {"pair": "V1–V2", "distance_Å": 3.46, "neighbours": 1, "spins": "parallel", "J_meV": 2.53}, {"pair": "V2–V2", "distance_Å": 3.36, "neighbours": 1, "spins": "opposed", "J_meV": -0.54}, {"pair": "V1–V1", "distance_Å": 3.4, "neighbours": 1, "spins": "opposed", "J_meV": -0.61}, {"pair": "V1–V1", "distance_Å": 5.19, "neighbours": 1, "spins": "opposed", "J_meV": -0.26}]}, "structure": {"cell": {"a": 6.898, "b": 7.203, "c": 8.527, "alpha": 100.02, "beta": 102.67, "gamma": 102.69}, "sites": [["V", "2i", 0.136, 0.3758, 0.1141], ["V", "2i", 0.3656, 0.6223, 0.8873], ["Si", "2i", 0.01, 0.2116, 0.7246], ["Si", "2i", 0.2789, 0.6205, 0.4801], ["Si", "2i", 0.2723, 0.9832, 0.1073], ["Si", "2i", 0.4494, 0.2242, 0.7124], ["O", "2i", 0.073, 0.4147, 0.8741], ["O", "2i", 0.1398, 0.7713, 0.4405], ["O", "2i", 0.0883, 0.9652, 0.1978], ["O", "2i", 0.1959, 0.7972, 0.9474], ["O", "2i", 0.1736, 0.4215, 0.3369], ["O", "2i", 0.2071, 0.1626, 0.6811], ["O", "2i", 0.3003, 0.5878, 0.662], ["O", "2i", 0.3222, 0.2017, 0.0734], ["O", "2i", 0.4406, 0.581, 0.1299], ["O", "2i", 0.4999, 0.728, 0.453], ["O", "2i", 0.4732, 0.9565, 0.2311]], "relaxed_in": "r²SCAN+U (U = 1 eV on V)", "starting_structure": "a calculated one from the Alexandria database"}, "ground_state": {"method": "r²SCAN+U", "program": "dft", "energy_above_hull_meV_per_atom": 89, "magnetic_order": "antiferromagnetic", "kind_of_order_is_decided_in_this_method": false}, "notes_on_the_results": {"notes": ["They are fitted to E = −Σ J e·e over pairs of unit vectors, so a positive J favours parallel spins. There are 8 couplings, out to 6.3 Å, which take in those of longer bonds. Of the couplings, 2 are too small to tell from none, and taken as none. The fit has no separate term for 4 bonds within that reach. The fit misses the energies by 0.03 meV per spin, where those energies span 8.3 meV per spin.", "All of one atom's couplings add up to: V1 +8.60, V2 +8.28 meV. In such a sum each counts as positive where it favours this order. In the model, parallel spins lie 0.84 meV per spin above this order, with the structure held.", "In the model this order is stable against every small turn, so no spiral, canting or other order lies lower.", "In a classical Monte Carlo (UppASD) it orders at 6.3 K, against 33 K in mean field. In two directions or three the order has next to no stiffness against a slow twist, since its couplings are weak there, or cancel. The Monte Carlo's figure then rests on what little holds the order together, and on the shape of the sample that was simulated, so it isn't given as a value. Whether and where the real crystal orders would also depend on quantum fluctuations and on the anisotropy, which is left out.", "The magnons are from linear spin-wave theory without anisotropy. The long waves' speed in the slowest direction couldn't be settled.", "The remaining notes are on the crystal's structure and ground state.", "The magnetic order is undecided, since the lowest states are too close to rank with confidence.", "The gap depends on the order: in r²SCAN+U and on the same k-points, another state, with a net moment of 4.0 μB per formula unit, has a gap that is 0.16 eV narrower."]}, "run_times": {"this_property": ["r²SCAN+U single point, 15 runs (spin-polarised): from 18 s (34 atoms, 36 k-points) to 46 s (68 atoms, 18 k-points) on 16 vCPUs (AMD EPYC), summing to 6.7 min.", "UppASD, classical Heisenberg Monte Carlo temperature scan with the model's ground state and spin waves (4 spins and 9 couplings per cell, supercells of some thousands of spins): 26 s on 16 vCPUs (AMD EPYC).", "Together these used 1.9 vCPU-hours."]}}